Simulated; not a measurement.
{"material": "Pd(111) on LaOCl(001) (matlockite structure)", "family": "metal films on oxides and halides", "design": {"metal": "Pd(111)", "substrate": "LaOCl(001)"}, "interface": "Pd(111) on LaOCl(001) (matlockite structure)", "metal_structure": "fcc", "model": "A clean film on a clean face, at 0 K. It is strained to a common cell with at least six of its atoms to a layer, and never to a smaller one or a multiple of that, even where the two lattices match, so it usually meets the face at many different sites. The work of adhesion is the work to part them, or twice the metal's surface energy if that is less. The contact angle follows from it by the Young–Dupré equation.", "method": "r²SCAN+rVV10 with PAW at 450 eV, in the DFT code. The learned potential PET-MAD searched for the face's reconstruction and the film's placing, and DFT relaxed the lowest that it found, with the ceramic's lower half held and the film's outer layers rigid. There is no dipole correction. Each material's crystal and surface energy, and an insulator's band edges, were calculated once beforehand, and aren't among this design's timed runs.", "check_against_measurements": {"summary": "The work of adhesion was compared with published wetting, mostly read at second hand (Harding 1970, Ogino 1973, Li 1992, Gladkikh 2015, and others). Nearly all is of liquid drops, whose works were divided by 0.78, the median ratio of the liquids' measured tensions to the calculated surface energies. On 46 pairs, changes were 0.73 J/m² off, against 0.84 for predicting none, but changes of substrate alone were no better than predicting none, and Fe, Co and Ni on silica came out about 1 J/m² too low. So the least change is supported only for a change of metal. A single contact angle, fitted to all pairs, does better, at 0.60. Pairs that reacted in the laboratory were left out, though some are allowed here, such as Ti on MgO. The angle was not scored, and the height and the barrier are unchecked. Three pairs that were found later, on Y₂O₃ and BaTiO₃, were missed by 0.4 to 0.6 J/m², and leave those figures nearly as they are. Only 16 of the listed crystals were compared, so the rest are unchecked, as are films of Sb, Bi and compounds.", "properties": {"work of adhesion": {"bar": "missed, with an error in a change of 0.73 J/m² where at most 0.45 was allowed, and 73% of signs right where 80% were needed", "least_change_taken_as_resolved": "0.8 J/m²"}}, "failed": {"a work of adhesion's change between two substrates": "an error in a change of 0.68 J/m², against a bar of 0.45 and 0.60 for predicting no change"}}, "work_of_adhesion_J_per_m2": 0.74, "work_to_part_J_per_m2": 0.74, "work_to_part_before_sides_relax_J_per_m2": 0.78, "work_to_part_by_PET_MAD_J_per_m2": 0.37, "given_back_as_sides_relax_J_per_m2": {"film": 0.01, "ceramic": 0.03}, "contact_angle_degrees": 127, "metal_surface_energy_J_per_m2": 1.89, "ceramic_surface_energy_mean_of_both_faces_J_per_m2": 0.38, "first_layer_above_highest_ceramic_atom_angstrom": 2.35, "first_layer_to_nearest_ceramic_atom": {"Pd–Cl": {"least_angstrom": 2.45, "mean_angstrom": 2.93, "film_atoms": 15, "film_atoms_near_the_least": 6, "near_means_within_angstrom": 0.35}, "Pd–La": {"least_angstrom": 3.65, "mean_angstrom": 3.99, "film_atoms": 15, "film_atoms_near_the_least": 9, "near_means_within_angstrom": 0.35}, "Pd–O": {"least_angstrom": 4.88, "mean_angstrom": 5.02, "film_atoms": 15, "film_atoms_near_the_least": 14, "near_means_within_angstrom": 0.35}}, "in_the_top_angstrom_of_a_cell_of_the_bare_face": "1 Cl", "area_angstrom2": 100.9, "film_principal_strains": [0.0326, -0.0063], "angle_as_laid_between_film_shortest_in_plane_bond_and_face_shortest_repeat_degrees": 0.0, "k_mesh": [3, 2, 1], "electron_barrier_with_HSE06_edges_eV": 2.23, "ceramic_HSE06_gap_on_its_mesh_eV": 5.64, "barrier_range_over_the_middle_atoms_eV": 0.12, "barrier_definition": "The bulk's HSE06 conduction edge, lined up on the electrostatic potential at the slab's middle atoms, less the slab's r²SCAN+rVV10 Fermi level. The range is the span of those atoms' line-ups. That span is between single sites of a thin, relaxed slab, and isn't the mean's error. In 173 test designs the innermost atoms alone moved the mean by at most about 0.25 eV.", "bulk_HSE06_and_r2SCAN_edges_seconds_on_16_CPUs": 13, "crystals": ["LaOCl is indexed in P4/nmm, with a = 4.102 Å, c = 6.897 Å, as DFT relaxed it. It started from the Crystallography Open Database's entry 2101549, which PET-MAD relaxed first."], "structure_relaxed_by_PET_MAD": {"cell_angstrom": [[-8.203, 0.0, 0.0], [-4.102, -12.305, 0.0], [0.0, 0.0, 32.164]], "elements": ["Cl", "Cl", "Cl", "Cl", "Cl", "Cl", "La", "La", "La", "La", "La", "La", "O", "O", "O", "O", "O", "O", "O", "O", "O", "O", "O", "O", "La", "La", "La", "La", "La", "La", "Cl", "Cl", "Cl", "Cl", "Cl", "Cl", "Cl", "Cl", "Cl", "Cl", "Cl", "Cl", "La", "La", "La", "La", "La", "La", "O", "O", "O", "O", "O", "O", "O", "O", "O", "O", "O", "O", "La", "La", "La", "La", "La", "La", "Cl", "Cl", "Cl", "Cl", "Cl", "Cl", "Pd", "Pd", "Pd", "Pd", "Pd", "Pd", "Pd", "Pd", "Pd", "Pd", "Pd", "Pd", "Pd", "Pd", "Pd", "Pd", "Pd", "Pd", "Pd", "Pd", "Pd", "Pd", "Pd", "Pd", "Pd", "Pd", "Pd", "Pd", "Pd", "Pd", "Pd", "Pd", "Pd", "Pd", "Pd", "Pd", "Pd", "Pd", "Pd", "Pd", "Pd", "Pd", "Pd", "Pd", "Pd", "Pd", "Pd", "Pd", "Pd", "Pd", "Pd", "Pd", "Pd", "Pd", "Pd", "Pd", "Pd", "Pd", "Pd", "Pd"], "positions_angstrom": [[-6.153, -8.204, 5.5], [-6.153, -4.103, 5.5], [-10.255, -8.204, 5.5], [-2.052, -4.103, 5.5], [-2.052, -0.001, 5.5], [-6.153, -0.001, 5.5], [-8.204, -6.153, 6.896], [-8.204, -2.052, 6.896], [-4.103, -6.153, 6.896], [-4.103, -2.052, 6.896], [-8.204, -10.255, 6.896], [-4.103, -10.255, 6.896], [-8.205, -8.204, 8.108], [-8.205, -4.103, 8.108], [-4.103, -8.204, 8.108], [-4.103, -4.103, 8.108], [-4.103, -0.001, 8.108], [-0.002, -0.001, 8.108], [-6.154, -6.153, 8.108], [-6.154, -2.052, 8.108], [-2.052, -6.153, 8.108], [-2.052, -2.052, 8.108], [-6.154, -10.255, 8.108], [-10.256, -10.255, 8.108], [-6.154, -8.204, 9.319], [-6.154, -4.103, 9.319], [-10.255, -8.204, 9.319], [-2.052, -4.103, 9.319], [-2.052, -0.001, 9.319], [-6.154, -0.001, 9.319], [-8.203, -6.152, 10.651], [-8.203, -2.051, 10.651], [-4.102, -6.152, 10.651], [-4.102, -2.051, 10.651], [-8.203, -10.254, 10.651], [-4.102, -10.254, 10.651], [-6.153, -8.22, 12.494], [-6.152, -4.109, 12.503], [-10.254, -8.21, 12.493], [-2.051, -4.105, 12.507], [-2.051, -0.02, 12.508], [-6.153, -0.019, 12.504], [-8.204, -6.17, 13.851], [-8.205, -2.074, 13.879], [-4.1, -6.17, 13.851], [-4.098, -2.073, 13.88], [-8.201, -10.282, 13.856], [-4.103, -10.282, 13.856], [-8.198, -8.224, 15.049], [-8.206, -4.13, 15.091], [-4.101, -8.224, 15.05], [-4.091, -4.13, 15.092], [-4.09, -0.021, 15.096], [-0.005, -0.021, 15.097], [-6.149, -6.174, 15.061], [-6.149, -2.075, 15.07], [-2.047, -6.168, 15.079], [-2.047, -2.074, 15.112], [-6.149, -10.284, 15.088], [-10.251, -10.28, 15.052], [-6.152, -8.227, 16.276], [-6.15, -4.136, 16.301], [-10.252, -8.224, 16.275], [-2.05, -4.134, 16.315], [-2.049, -0.017, 16.321], [-6.15, -0.016, 16.306], [-8.178, -6.228, 17.59], [-8.152, -2.089, 17.558], [-4.128, -6.227, 17.592], [-4.15, -2.083, 17.56], [-8.258, -10.224, 17.561], [-4.048, -10.224, 17.562], [-8.932, -4.703, 19.973], [-3.461, -4.702, 19.975], [-10.296, -7.185, 19.96], [-6.196, -4.713, 19.957], [-4.827, -7.165, 19.932], [-3.481, -9.654, 19.941], [-7.564, -7.164, 19.927], [-6.197, -9.671, 19.975], [-4.84, -12.115, 19.969], [-8.914, -9.655, 19.933], [-7.558, -12.113, 19.978], [-2.094, -2.272, 19.975], [-10.299, -12.116, 19.936], [-4.818, -2.254, 19.948], [-7.576, -2.252, 19.954], [-8.937, -3.149, 22.217], [-3.465, -3.15, 22.217], [-2.099, -5.61, 22.22], [-6.2, -3.122, 22.181], [-4.837, -5.599, 22.221], [-3.466, -8.077, 22.191], [-7.565, -5.599, 22.22], [-6.201, -8.041, 22.164], [-4.837, -10.525, 22.224], [-8.934, -8.076, 22.188], [-7.566, -10.524, 22.224], [-6.201, -12.985, 22.215], [-10.301, -10.518, 22.194], [-8.942, -12.98, 22.215], [-11.665, -12.979, 22.215], [-0.732, -1.548, 24.418], [-3.466, -1.548, 24.418], [-2.099, -4.009, 24.418], [-6.201, -1.548, 24.418], [-4.833, -4.009, 24.418], [-3.466, -6.47, 24.418], [-7.568, -4.009, 24.418], [-6.201, -6.47, 24.418], [-4.833, -8.93, 24.418], [-8.935, -6.47, 24.418], [-7.568, -8.93, 24.418], [-6.201, -11.391, 24.418], [-10.302, -8.93, 24.418], [-8.935, -11.391, 24.418], [-11.669, -11.391, 24.418], [-8.935, -4.829, 26.664], [-3.466, -4.829, 26.664], [-10.302, -7.29, 26.664], [-6.201, -4.829, 26.664], [-4.833, -7.29, 26.664], [-3.466, -9.751, 26.664], [-7.568, -7.29, 26.664], [-6.201, -9.751, 26.664], [-4.833, -12.212, 26.664], [-8.935, -9.751, 26.664], [-7.568, -12.212, 26.664], [-2.099, -2.368, 26.664], [-10.302, -12.212, 26.664], [-4.833, -2.368, 26.664], [-7.568, -2.368, 26.664]]}, "structure_relaxed_by_DFT": {"cell_angstrom": [[-8.203, 0.0, 0.0], [-4.102, -12.305, 0.0], [0.0, 0.0, 32.164]], "elements": ["Cl", "Cl", "Cl", "Cl", "Cl", "Cl", "La", "La", "La", "La", "La", "La", "O", "O", "O", "O", "O", "O", "O", "O", "O", "O", "O", "O", "La", "La", "La", "La", "La", "La", "Cl", "Cl", "Cl", "Cl", "Cl", "Cl", "Cl", "Cl", "Cl", "Cl", "Cl", "Cl", "La", "La", "La", "La", "La", "La", "O", "O", "O", "O", "O", "O", "O", "O", "O", "O", "O", "O", "La", "La", "La", "La", "La", "La", "Cl", "Cl", "Cl", "Cl", "Cl", "Cl", "Pd", "Pd", "Pd", "Pd", "Pd", "Pd", "Pd", "Pd", "Pd", "Pd", "Pd", "Pd", "Pd", "Pd", "Pd", "Pd", "Pd", "Pd", "Pd", "Pd", "Pd", "Pd", "Pd", "Pd", "Pd", "Pd", "Pd", "Pd", "Pd", "Pd", "Pd", "Pd", "Pd", "Pd", "Pd", "Pd", "Pd", "Pd", "Pd", "Pd", "Pd", "Pd", "Pd", "Pd", "Pd", "Pd", "Pd", "Pd", "Pd", "Pd", "Pd", "Pd", "Pd", "Pd", "Pd", "Pd", "Pd", "Pd", "Pd", "Pd"], "positions_angstrom": [[-6.153, -8.204, 5.5], [-6.153, -4.103, 5.5], [-10.255, -8.204, 5.5], [-2.052, -4.103, 5.5], [-2.052, -0.001, 5.5], [-6.153, -0.001, 5.5], [-8.204, -6.153, 6.896], [-8.204, -2.052, 6.896], [-4.103, -6.153, 6.896], [-4.103, -2.052, 6.896], [-8.204, -10.255, 6.896], [-4.103, -10.255, 6.896], [-8.205, -8.204, 8.108], [-8.205, -4.103, 8.108], [-4.103, -8.204, 8.108], [-4.103, -4.103, 8.108], [-4.103, -0.001, 8.108], [-0.002, -0.001, 8.108], [-6.154, -6.153, 8.108], [-6.154, -2.052, 8.108], [-2.052, -6.153, 8.108], [-2.052, -2.052, 8.108], [-6.154, -10.255, 8.108], [-10.256, -10.255, 8.108], [-6.154, -8.204, 9.319], [-6.154, -4.103, 9.319], [-10.255, -8.204, 9.319], [-2.052, -4.103, 9.319], [-2.052, -0.001, 9.319], [-6.154, -0.001, 9.319], [-8.203, -6.152, 10.651], [-8.203, -2.051, 10.651], [-4.102, -6.152, 10.651], [-4.102, -2.051, 10.651], [-8.203, -10.254, 10.651], [-4.102, -10.254, 10.651], [-6.152, -8.212, 12.496], [-6.152, -4.107, 12.503], [-10.254, -8.206, 12.495], [-2.05, -4.101, 12.504], [-2.051, -0.011, 12.506], [-6.152, -0.011, 12.503], [-8.203, -6.16, 13.827], [-8.204, -2.061, 13.846], [-4.101, -6.16, 13.828], [-4.1, -2.061, 13.846], [-8.201, -10.267, 13.83], [-4.103, -10.266, 13.83], [-8.2, -8.212, 15.037], [-8.207, -4.118, 15.067], [-4.104, -8.211, 15.038], [-4.098, -4.118, 15.067], [-4.095, -0.009, 15.07], [-0.007, -0.008, 15.07], [-6.152, -6.162, 15.051], [-6.152, -2.063, 15.048], [-2.051, -6.158, 15.057], [-2.051, -2.062, 15.084], [-6.152, -10.268, 15.07], [-10.254, -10.266, 15.034], [-6.153, -8.21, 16.266], [-6.152, -4.119, 16.28], [-10.254, -8.216, 16.259], [-2.051, -4.121, 16.289], [-2.051, -0.006, 16.295], [-6.152, -0.006, 16.279], [-8.199, -6.205, 17.573], [-8.168, -2.072, 17.53], [-4.106, -6.197, 17.576], [-4.141, -2.073, 17.535], [-8.247, -10.227, 17.545], [-4.06, -10.222, 17.541], [-8.941, -4.689, 19.94], [-3.464, -4.69, 19.942], [-10.301, -7.189, 19.958], [-6.201, -4.699, 19.949], [-4.838, -7.165, 19.898], [-3.475, -9.64, 19.907], [-7.565, -7.161, 19.894], [-6.197, -9.638, 19.962], [-4.844, -12.099, 19.95], [-8.92, -9.638, 19.902], [-7.557, -12.098, 19.953], [-2.098, -2.254, 19.955], [-10.301, -12.105, 19.928], [-4.827, -2.244, 19.902], [-7.574, -2.243, 19.905], [-8.934, -3.145, 22.17], [-3.467, -3.146, 22.169], [-2.099, -5.604, 22.173], [-6.2, -3.114, 22.136], [-4.833, -5.606, 22.174], [-3.471, -8.082, 22.152], [-7.568, -5.605, 22.173], [-6.203, -8.035, 22.13], [-4.834, -10.524, 22.182], [-8.932, -8.081, 22.151], [-7.566, -10.524, 22.181], [-6.2, -12.98, 22.175], [-10.3, -10.513, 22.151], [-8.938, -12.992, 22.168], [-11.667, -12.991, 22.168], [-0.73, -1.553, 24.363], [-3.464, -1.553, 24.363], [-2.097, -4.014, 24.363], [-6.198, -1.553, 24.363], [-4.831, -4.014, 24.363], [-3.464, -6.475, 24.363], [-7.566, -4.014, 24.363], [-6.198, -6.475, 24.363], [-4.831, -8.936, 24.363], [-8.933, -6.475, 24.363], [-7.566, -8.936, 24.363], [-6.198, -11.396, 24.363], [-10.3, -8.936, 24.363], [-8.933, -11.396, 24.363], [-11.667, -11.396, 24.363], [-8.933, -4.834, 26.61], [-3.464, -4.834, 26.61], [-10.3, -7.295, 26.61], [-6.198, -4.834, 26.61], [-4.831, -7.295, 26.61], [-3.464, -9.756, 26.61], [-7.566, -7.295, 26.61], [-6.198, -9.756, 26.61], [-4.831, -12.217, 26.61], [-8.933, -9.756, 26.61], [-7.566, -12.217, 26.61], [-2.097, -2.373, 26.61], [-10.3, -12.217, 26.61], [-4.831, -2.373, 26.61], [-7.566, -2.373, 26.61]]}, "run_times": ["search of a film's placings with PET-MAD (132 atoms): 46 s on 16 vCPUs (AMD EPYC).", "r²SCAN+rVV10 relaxation of a slab, 5 runs (60 to 132 atoms): 36 to 316 s each on 16 vCPUs (AMD EPYC, Intel Xeon).", "r²SCAN+rVV10 levels of a slab (132 atoms): 105 s on 16 vCPUs (AMD EPYC)."]}